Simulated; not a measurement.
{"material": "amorphous SiO₂/largely crystalline HfO₂ with an oxide layer of 75% Tc and 25% Zr", "family": "dipole layers between amorphous silica and largely crystalline hafnia", "design": {"dopant": "Tc", "codopant": "Zr", "share": 25}, "added_cations_1e14_per_cm2": {"Tc": 5.44, "Zr": 1.81}, "method": "Learned potentials made this structure. NEP89 quenched the two films, and PET-MAD relaxed them, and then, with every mass set to 25 u, melted the middle of the stack at 5000 K, held it at 3200 K for 4.5 ps, cooled it to 1400 K in 9 ps and then to 100 K, and relaxed it. r²SCAN at 500 eV (PAW, Γ point, dipole correction) then relaxed it for up to 12 steps, towards 0.12 eV/Å. Atoms tagged 0 stayed where the potentials put them, and those tagged 2 moved as one body. The undoped stacks' and crystalline oxides' values were calculated beforehand in the DFT code, with the same PAW files. A threshold shift is the vacuum step of a blank, which is the same stack with a layer of HfO₂, less this stack's. In trials with Tc alone, no chain of bonds joined the silica to the hafnia in 8 of 11 cells. The shift of such a cell is that of two separate faces with the oxide between them, and not of a bonded gate stack.", "check_against_measurements": "This method missed its check: for six elements, differences between mean shifts were 0.32 V off, where 0.25 was allowed and predicting no change gives 0.44. That supports a large change's direction, and not its size. The other quantities are unchecked. No measured shift was compared for Tc. No measured shift was compared for Zr.", "limits": "There is no silicon channel, gate metal or fixed charge, and the layer was put at the interface by hand. The potentials have no explicit long-range electrostatics. PET-MAD's energies favour large dipoles more than r²SCAN's do, so it probably exaggerates differences between layers. The slab's free faces can set its gap. The melt's height is fixed by an assumed volume for each oxide, which the added thickness mostly repeats.", "note": "This is one small glass. Its step scatters from glass to glass by 0.6 to 1.2 V, depending on the layer, so only the mean of many is a prediction. A state's shares are as the DFT code divides it among the atoms, and another division would give other shares.", "zero_of_the_shifts": "The blank only adds HfO₂ to HfO₂, which should shift nothing, yet its vacuum step lies 0.26 ± 0.05 V from that of the stack with no layer, for an unknown cause. So the zero of these shifts is unsure by about that much, and those from the blank were mostly more negative than the measured ones. This layer's mean shift is negative from the blank and positive from the stack with no layer, so the calculation doesn't show which way it moves a threshold.", "r2SCAN": {"vacuum_step_hafnia_less_silica_eV": -0.529, "slab_gap_eV": 1.025, "highest_filled_state_shares": {"O": 0.95, "Si": 0.0, "Hf": 0.05, "Tc": 0.0, "Zr": 0.0}, "lowest_empty_state_shares": {"O": 0.47, "Si": 0.02, "Hf": 0.0, "Tc": 0.51, "Zr": 0.0}, "threshold_shift_V": -0.822, "largest_force_left_eV_per_angstrom": 0.727, "dopants": {"Tc": {"effective_coordination_number": 4.01, "oxygen_bond_angstrom": 1.733, "share_of_its_oxygens_on_Si": 0.12, "share_of_its_oxygens_on_Hf": 0.42}, "Zr": {"effective_coordination_number": 5.45, "oxygen_bond_angstrom": 2.082, "share_of_its_oxygens_on_Si": 0.0, "share_of_its_oxygens_on_Hf": 0.73}}, "Si_O_Si_bridges": 46, "oxygens_on_one_Si": 4, "O_O_bonds": 0}, "structure_from_the_learned_potentials": {"cell_angstrom": [10.5, 10.5, 31.0], "elements": "O O O O Si O O Si O Si O Si O O O O O Si Si O O Si Si Si O Si O O O Si O O O Si Si O O O Si O Si O O Si O Si O O Si O O O O O Si O O O O O O Si O Si Si O O O Si O O Si O O Hf O O O O O Hf O Hf Hf O O O Hf Hf O Hf Hf O O Hf Hf O O O O O O O O O Hf O O Hf Hf O O O O O O O Hf O O O Hf Hf Hf O Hf Hf O O O Hf O O O Hf O O O Hf O Hf O Hf O O O Tc O O O O O O O O O O Tc O O Tc Zr O O O O O O Zr O Tc Tc O O O Tc O", "tags": "111010101100111010101010011111110101000001110000000000011001110011110001112212122212112122222111111122121221212212112121112111222212211221112122111111111111111111111111111111111", "positions_angstrom": [[2.654, 5.49, 11.156], [7.722, 8.266, 9.473], [9.974, 2.237, 11.825], [5.884, 2.443, 5.281], [0.81, 1.452, 11.368], [0.564, 1.267, 5.196], [7.482, 1.424, 11.959], [8.22, 1.629, 8.081], [8.734, 5.942, 9.151], [3.917, 5.25, 10.119], [4.979, 0.571, 7.046], [3.121, 4.092, 7.464], [6.827, 9.259, 11.809], [0.454, 9.12, 9.531], [1.185, 7.7, 11.655], [8.508, 2.124, 5.041], [9.286, 8.784, 11.56], [9.2, 8.319, 5.658], [1.481, 8.136, 8.765], [8.0, 7.351, 5.052], [5.634, 1.197, 9.476], [5.835, 0.018, 8.299], [7.86, 8.215, 11.105], [1.862, 1.843, 8.558], [3.276, 1.653, 5.412], [4.359, 7.822, 8.843], [8.503, 1.949, 9.612], [3.17, 5.026, 8.726], [10.357, 5.444, 11.208], [1.226, 6.26, 10.865], [8.164, 4.015, 11.104], [1.137, 6.634, 9.276], [7.012, 6.582, 7.329], [8.776, 5.483, 10.733], [3.934, 6.487, 5.951], [2.972, 8.511, 9.293], [9.583, 1.3, 7.278], [5.411, 6.386, 5.256], [4.66, 1.943, 6.231], [0.157, 7.94, 5.009], [6.974, 6.236, 5.728], [0.717, 10.394, 11.782], [3.219, 1.978, 9.432], [8.502, 2.413, 11.158], [1.915, 0.639, 7.466], [9.534, 1.0, 5.674], [1.792, 3.168, 7.596], [2.84, 7.321, 5.091], [8.152, 7.243, 8.289], [7.395, 0.229, 7.893], [2.162, 9.77, 5.206], [4.149, 7.168, 7.392], [7.429, 4.682, 5.41], [3.195, 5.057, 6.176], [1.643, 8.293, 5.588], [4.622, 1.967, 11.741], [4.769, 6.648, 9.921], [9.048, 9.944, 5.407], [7.467, 2.858, 7.323], [7.872, 6.624, 11.509], [4.86, 3.922, 10.259], [6.933, 0.1, 12.775], [4.41, 3.12, 7.32], [1.981, 0.748, 5.821], [4.617, 2.281, 10.16], [0.791, 1.648, 9.74], [5.41, 9.046, 8.731], [2.162, 1.884, 12.145], [7.337, 3.072, 5.715], [9.196, 7.953, 7.261], [1.437, 8.235, 7.185], [0.314, 8.988, 11.154], [2.787, 0.242, 18.443], [0.537, 8.636, 22.34], [2.285, 0.496, 25.563], [0.532, 6.895, 25.988], [3.151, 9.895, 12.567], [2.288, 9.743, 23.979], [1.08, 3.757, 17.458], [5.786, 9.75, 23.976], [9.284, 0.497, 25.561], [5.785, 7.223, 24.176], [9.212, 9.225, 21.617], [5.785, 0.5, 25.56], [9.296, 7.242, 20.814], [9.33, 4.387, 20.348], [5.785, 1.973, 24.17], [9.573, 0.259, 18.896], [7.536, 8.337, 24.459], [7.536, 4.455, 25.932], [5.785, 5.75, 25.564], [0.537, 3.082, 24.461], [4.036, 4.454, 25.936], [7.694, 4.398, 18.334], [9.713, 4.028, 18.337], [3.639, 6.522, 19.756], [4.947, 7.798, 17.252], [4.314, 5.701, 21.451], [0.563, 10.104, 17.443], [3.28, 1.338, 14.529], [0.535, 4.452, 25.933], [9.286, 7.218, 24.167], [2.805, 2.815, 20.038], [7.538, 6.897, 25.986], [8.743, 0.693, 17.122], [7.536, 3.087, 24.459], [2.285, 7.216, 24.173], [7.403, 8.481, 22.282], [4.034, 8.335, 24.463], [9.367, 2.693, 21.416], [7.536, 9.705, 25.934], [0.534, 9.702, 25.93], [7.556, 3.06, 22.268], [2.285, 1.966, 24.172], [0.659, 3.137, 22.23], [6.874, 5.833, 21.36], [4.033, 6.895, 25.991], [5.845, 4.065, 21.747], [9.286, 1.969, 24.172], [6.278, 5.254, 16.325], [4.083, 3.211, 22.347], [5.638, 3.897, 17.964], [4.035, 3.086, 24.461], [7.316, 0.712, 15.859], [7.392, 4.753, 13.957], [2.378, 9.379, 21.85], [2.285, 5.746, 25.565], [5.785, 4.501, 23.978], [4.035, 1.646, 25.987], [4.036, 9.704, 25.936], [2.383, 3.994, 21.604], [7.534, 1.647, 25.985], [9.283, 9.746, 23.976], [7.918, 9.852, 19.615], [5.746, 7.436, 21.908], [9.286, 4.495, 23.975], [0.535, 1.644, 25.991], [2.804, 0.58, 21.075], [0.551, 7.224, 19.819], [9.413, 0.679, 21.26], [9.285, 5.748, 25.559], [5.846, 3.524, 19.92], [0.536, 8.332, 24.458], [2.287, 4.494, 23.98], [7.35, 7.434, 18.47], [5.1, 0.272, 19.865], [3.673, 1.222, 19.462], [5.46, 0.407, 13.425], [7.775, 10.347, 14.134], [6.154, 10.193, 17.025], [4.389, 5.347, 18.414], [9.974, 6.035, 18.559], [5.188, 7.894, 20.048], [1.53, 3.492, 14.683], [2.41, 8.081, 20.337], [0.047, 8.037, 15.741], [0.021, 9.227, 19.845], [7.801, 3.818, 15.272], [9.126, 4.463, 16.175], [6.946, 7.805, 15.306], [3.654, 0.932, 12.954], [6.294, 9.113, 18.677], [9.846, 2.216, 19.297], [3.777, 3.756, 16.302], [2.047, 5.882, 15.852], [1.695, 7.536, 18.01], [4.536, 6.768, 14.718], [4.519, 2.181, 18.205], [8.067, 6.068, 19.673], [8.48, 2.399, 14.604], [1.253, 8.678, 16.707], [5.674, 6.916, 15.934], [2.578, 9.08, 15.764], [4.05, 8.428, 22.411], [6.599, 2.725, 16.229], [2.132, 4.216, 16.073], [1.831, 5.569, 20.387]]}, "structure_after_r2SCAN": {"cell_angstrom": [10.5, 10.5, 31.0], "elements": "O O O O Si O O Si O Si O Si O O O O O Si Si O O Si Si Si O Si O O O Si O O O Si Si O O O Si O Si O O Si O Si O O Si O O O O O Si O O O O O O Si O Si Si O O O Si O O Si O O Hf O O O O O Hf O Hf Hf O O O Hf Hf O Hf Hf O O Hf Hf O O O O O O O O O Hf O O Hf Hf O O O O O O O Hf O O O Hf Hf Hf O Hf Hf O O O Hf O O O Hf O O O Hf O Hf O Hf O O O Tc O O O O O O O O O O Tc O O Tc Zr O O O O O O Zr O Tc Tc O O O Tc O", "tags": "111010101100111010101010011111110101000001110000000000011001110011110001112212122212112122222111111122121221212212112121112111222212211221112122111111111111111111111111111111111", "positions_angstrom": [[2.664, 5.492, 11.16], [7.72, 8.27, 9.474], [9.95, 2.189, 11.833], [5.884, 2.443, 5.281], [0.798, 1.439, 11.372], [0.564, 1.267, 5.196], [7.439, 1.39, 11.778], [8.22, 1.629, 8.081], [8.744, 5.949, 9.146], [3.923, 5.255, 10.121], [4.979, 0.571, 7.046], [3.121, 4.092, 7.464], [6.806, 9.261, 11.83], [0.45, 9.109, 9.526], [1.155, 7.69, 11.653], [8.508, 2.124, 5.041], [9.276, 8.882, 11.544], [9.2, 8.319, 5.658], [1.489, 8.137, 8.763], [8.0, 7.351, 5.052], [5.641, 1.204, 9.462], [5.835, 0.018, 8.299], [7.867, 8.245, 11.108], [1.862, 1.843, 8.558], [3.276, 1.653, 5.412], [4.361, 7.824, 8.84], [8.56, 2.016, 9.573], [3.174, 5.014, 8.734], [10.378, 5.423, 11.183], [1.235, 6.256, 10.864], [8.178, 4.033, 11.12], [1.164, 6.632, 9.275], [7.012, 6.582, 7.329], [8.798, 5.494, 10.728], [3.934, 6.487, 5.951], [2.978, 8.518, 9.297], [9.583, 1.3, 7.278], [5.411, 6.386, 5.256], [4.66, 1.943, 6.231], [0.157, 7.94, 5.009], [6.974, 6.236, 5.728], [0.799, 10.38, 11.767], [3.22, 1.974, 9.435], [8.503, 2.428, 11.129], [1.915, 0.639, 7.466], [9.534, 1.0, 5.674], [1.792, 3.168, 7.596], [2.84, 7.321, 5.091], [8.152, 7.243, 8.289], [7.395, 0.229, 7.893], [2.162, 9.77, 5.206], [4.149, 7.168, 7.392], [7.429, 4.682, 5.41], [3.195, 5.057, 6.176], [1.643, 8.293, 5.588], [4.632, 1.952, 11.718], [4.774, 6.649, 9.912], [9.048, 9.944, 5.407], [7.467, 2.858, 7.323], [7.938, 6.66, 11.508], [4.865, 3.922, 10.26], [6.958, 0.146, 12.728], [4.41, 3.12, 7.32], [1.981, 0.748, 5.821], [4.627, 2.287, 10.132], [0.805, 1.659, 9.751], [5.412, 9.047, 8.728], [2.155, 1.896, 12.17], [7.337, 3.072, 5.715], [9.196, 7.953, 7.261], [1.437, 8.235, 7.185], [0.317, 8.992, 11.15], [1.117, 0.76, 17.83], [-0.159, 8.551, 21.726], [1.57, 0.407, 24.971], [-0.182, 6.806, 25.395], [3.198, 9.958, 12.739], [1.574, 9.654, 23.387], [0.038, 3.701, 16.779], [5.071, 9.661, 23.383], [8.569, 0.408, 24.969], [5.07, 7.134, 23.584], [8.509, 9.166, 21.107], [5.07, 0.411, 24.967], [8.505, 7.241, 20.148], [8.221, 4.196, 19.749], [5.07, 1.884, 23.577], [8.702, 0.391, 18.516], [6.821, 8.248, 23.867], [6.821, 4.366, 25.34], [5.07, 5.661, 24.972], [-0.178, 2.994, 23.869], [3.322, 4.365, 25.344], [6.702, 4.444, 17.707], [8.681, 3.688, 17.806], [2.879, 6.557, 19.33], [4.056, 8.035, 16.595], [3.503, 5.606, 20.967], [-1.45, 9.956, 16.589], [3.358, 1.509, 14.559], [-0.18, 4.364, 25.34], [8.571, 7.129, 23.574], [1.933, 2.859, 19.517], [6.823, 6.808, 25.394], [7.928, 1.892, 17.001], [6.821, 2.998, 23.866], [1.57, 7.127, 23.581], [6.707, 8.384, 21.716], [3.319, 8.246, 23.871], [8.638, 2.684, 20.949], [6.821, 9.616, 25.342], [-0.181, 9.613, 25.338], [6.758, 2.959, 21.723], [1.57, 1.877, 23.579], [-0.055, 3.172, 21.694], [6.058, 5.75, 20.681], [3.318, 6.806, 25.399], [5.097, 3.953, 21.126], [8.572, 1.88, 23.579], [5.275, 5.428, 15.752], [3.33, 3.141, 21.765], [4.664, 3.904, 17.414], [3.32, 2.997, 23.869], [6.806, 1.118, 15.466], [6.367, 5.12, 13.416], [1.652, 9.306, 21.195], [1.57, 5.657, 24.972], [5.07, 4.412, 23.385], [3.32, 1.557, 25.395], [3.322, 9.615, 25.344], [1.661, 4.086, 21.124], [6.819, 1.558, 25.392], [8.568, 9.657, 23.384], [6.955, 10.068, 19.004], [5.057, 7.358, 21.354], [8.571, 4.406, 23.383], [-0.18, 1.555, 25.398], [1.942, 0.544, 20.424], [-0.296, 7.178, 19.112], [8.524, 0.636, 20.753], [8.57, 5.66, 24.966], [4.92, 3.354, 19.309], [-0.179, 8.243, 23.866], [1.573, 4.406, 23.388], [6.512, 7.527, 17.833], [3.667, -0.042, 18.667], [2.46, 1.268, 18.71], [5.53, 0.559, 13.501], [7.84, 10.541, 14.072], [5.753, 10.368, 16.455], [3.566, 5.462, 17.91], [9.106, 5.814, 18.038], [4.487, 7.855, 19.527], [0.729, 3.476, 14.047], [1.588, 8.123, 19.543], [-1.445, 7.687, 14.884], [-0.855, 9.283, 19.264], [6.795, 4.195, 14.743], [8.118, 4.883, 15.553], [6.034, 7.915, 14.638], [3.636, 1.04, 12.986], [5.437, 9.206, 18.053], [9.403, 2.206, 19.034], [2.785, 3.997, 15.831], [0.893, 5.927, 15.247], [0.251, 7.803, 17.158], [3.569, 6.964, 14.105], [3.407, 2.211, 17.53], [7.242, 6.065, 18.955], [7.513, 2.778, 14.072], [-0.473, 8.694, 15.82], [4.733, 7.1, 15.298], [0.734, 9.337, 14.854], [3.271, 8.296, 21.782], [5.644, 2.936, 15.661], [1.117, 4.272, 15.48], [1.022, 5.633, 19.849]]}, "run_times": ["melt and quench of 2 cells with the learned potential PET-MAD, 64 runs (177 atoms): 2,389 to 5,946 s each on 4 vCPUs (AMD EPYC, Intel Xeon).", "r²SCAN relaxation, 128 runs (177 atoms): 175 to 1,146 s each on 16 vCPUs (AMD EPYC, Intel Xeon).", "HSE06 single point, 2 runs (177 atoms): 829 to 1,433 s each on 16 vCPUs (AMD EPYC, Intel Xeon)."]}